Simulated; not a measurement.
{"formula": "Cu2CdGeSe4", "space_group": "I-42m", "property": "point defect", "of": {"defect": "Ge on Cu's site"}, "method": {"name": "r²SCAN supercell at one k-point, searched from several starting structures in PBEsol, corrected for its size, and set against HSE06's band edges", "program": "VASP 6.6.1, with our DFT code for the band edges and the permittivity, and pydefect 0.10.1 for the correction", "known_error": "This sort of defect wasn't checked systematically, but donors' levels deeper than 0.1 eV were 0.4 eV from measured ones on average, and anion vacancies' 0.6 eV; formation energies were 0.5 eV off for Schottky and Frenkel pairs, nearly all in halides, and a like calculation of neutral oxygen vacancies was 0.8 eV off."}, "notes": ["The remaining notes are on the crystal's structure and ground state.", "r²SCAN puts Cu's and Ag's filled d levels too high, so such a compound's gap is typically 0.6 to 1.1 eV too narrow, and can close."], "caution": "Some of these results are doubtful; see the notes after them.", "structure": {"cell": {"a": 5.773, "c": 11.081}, "sites": [["Cu", "4d", 0, 0.5, 0.25], ["Cd", "2a", 0, 0, 0], ["Ge", "2b", 0, 0, 0.5], ["Se", "8i", 0.2307, 0.2307, 0.3648]], "relaxed_in": "r²SCAN", "starting_structure": "a calculated one from the Materials Project"}, "values": {"host_band_gap_eV": 0.85, "stable_charges": [3, 2, 1, 0], "further_charges_may_be_stable": true, "transition_levels": [{"charges": "+3/+2", "above_valence_band_eV": 0.02, "below_conduction_band_eV": 0.83}, {"charges": "+2/+1", "above_valence_band_eV": 0.21, "below_conduction_band_eV": 0.64}, {"charges": "+1/0", "above_valence_band_eV": 0.84, "below_conduction_band_eV": 0.01, "kind": "shallow donor"}], "formation_energy_with_fermi_level_at_valence_band_top_eV": {"+3": 0.64, "+2": 0.66, "+1": 0.87, "0": 1.71}, "formation_energy_with_fermi_level_in_mid_gap_eV": 1.29, "growth_for_these_energies": {"favours_the_defect": "most", "chemical_potentials_from_elements_at_0_K_eV": {"Ge": 0.0, "Cu": -0.2}, "in_equilibrium_with": ["elemental Ge", "solid GeSe₂ from the Materials Project", "solid Cu₅Ge₂Se₇ (structure by analogy)"]}, "unpaired_electrons": {"+3": 0, "+2": 1, "+1": 0}, "capture_of_a_carrier": {"charge_before": 2, "captures": "electron", "zero_phonon_line_eV": 0.64, "relaxation_energy_eV": 0.23, "mean_phonon_energy_meV": null, "huang_rhys_factor": null, "classical_barrier_to_nonradiative_capture_eV": null, "emission_peak_if_radiative_eV": 0.41, "emission_width_at_300_K_eV": 0.26}}, "ground_state": {"method": "r²SCAN", "program": "our DFT code", "energy_above_hull_meV_per_atom": 3, "magnetic_order": "none"}, "notes_on_the_results": {"notes": ["Charges from +3 to +1 were calculated, in a supercell of 48 atoms whose images lie 10.7 Å apart. There, at one mean-value k-point, away from Γ, VASP relaxed twelve defect structures with PBEsol, and then, with r²SCAN, the best at each charge that the defect held. A relaxation stops, often at its first step in the second functional, once it is predicted to gain under 4 meV more in the first or 8 meV in the second, and that gain is counted. One that runs out of steps may have up to 50 meV left. The size correction (after Kumagai and Oba) uses a static permittivity of 13.2 to 13.5 by axis, from our DFT code's perturbation theory with r²SCAN. That functional gives this crystal a direct gap of only 0.16 eV, so the permittivity is a rough one, from a coarse k-mesh that avoids the points of high symmetry.", "Aligned by the mean electrostatic potential, HSE06's valence-band top lies 0.52 eV below r²SCAN's, and its conduction-band bottom 0.16 eV above r²SCAN's, whose gap is 0.16 eV with the supercell's settings. Unless it is said below, a deep level stays put while those edges move, so its depth changes by that edge's shift.", "The level (+1/0) is shallow: no supercell had that charge, and a hydrogen-like model with a calculated band mass of 0.082 free-electron masses binds it by under 0.01 eV.", "At a charge of +3, it has 4 Se at 2.46 Å, where Cu had 4 Se at 2.41 Å. At a charge of +2, with one unpaired electron and 63% of the atoms' spin on one Ge and four Se, it has 4 Se at 2.59 Å, where Cu had 4 Se at 2.41 Å. At a charge of +1, it has 3 Se at 2.52 to 2.66 Å, 1 Cu at 2.74 Å and 1 Cd at 2.98 Å, where Cu had 4 Se at 2.41 Å (of which 1 Se is now 3.90 Å away), and lies 1.7 Å off the site.", "These energies put the crystal 3 meV per atom above its competing phases of other formulas, which is within the functional's error, so it is taken as level with them, which narrows the chemical potentials' range or fixes them.", "At a charge of +2 the defect can capture an electron from the conduction-band bottom, which frees 0.64 eV. The atoms then rearrange, by 15.5 amu^½ Å in mass-weighted distance, and give 0.23 eV to phonons, so the emission peaks at 0.41 eV. Of that relaxation, 0.06 eV is the correction for the cell's size, mostly for the ions' polarisation beyond it. The motion and its forces are only those within the cell. An atom moves by 1.5 Å or more, so that distance is too long if a like site lies nearer. By the forces that set off that motion, the phonons' mean energy is 22 meV, and so the Huang–Rhys factor is 10. That makes the band 0.17 eV wide at half its height in the cold, and 0.26 eV at 300 K. The two states' parabolas cross 0.19 eV up, which is the classical barrier to capture without light. Any error in HSE06's gap passes into these energies. One pair of parabolas doesn't describe so long a move, so the phonons' energy, the Huang–Rhys factor and the barrier can't be trusted. In our tests in GaN, this method's emission peaks were 0.15 to 0.9 eV too low.", "No run was made at a charge of 0, so a deeper state there isn't ruled out. No run was made at a negative charge, since the search stops where PBEsol shows no level of the defect's own for more electrons, so such a state isn't ruled out. That near the valence-band top, and at so high a charge, (+3/+2) and (+2/+1) may not lie in the gap at all, given the error of the correction for the cell's size.", "The level (+3/+2) lies inside r²SCAN's own valence band, and would leave the gap if it moved with that edge to HSE06's. The level (+2/+1) lies inside r²SCAN's own valence band, and would leave the gap if it moved with that edge to HSE06's. The charge +2 is stable by only 0.09 eV, which is within this method's error, so it may not be stable at all. With so narrow a gap in r²SCAN the bands are far from parabolic, so the band mass is rough, and so is a shallow level's depth. Only the nearest neighbours are listed, so longer bonds may be left out.", "The remaining notes are on the crystal's structure and ground state.", "An estimate puts this formula's other structure higher. It rests on a stored DFT result in our DFT code's r²SCAN+rVV10, shifted by a fit to the scale of our DFT code's r²SCAN. Only the shift depends on a structure that a learned potential relaxed."]}, "run_times": {"this_property": ["Our DFT code, r²SCAN single point (8 atoms, 75 k-points): 8 s on 4 vCPUs (AMD EPYC).", "Our DFT code, HSE06 single point with band energies, 2 runs (8 atoms, 75 k-points): 41 s (bands at 1 k-point) and 57 s (bands at 3 k-points) on 16 vCPUs (AMD EPYC).", "Our DFT code, HSE06 single point (8 atoms, 75 k-points): 34 s on 16 vCPUs (AMD EPYC).", "Our DFT code, r²SCAN single point with band energies (8 atoms, 5×5×5 k-mesh, bands at 4 k-points): 15 s on 4 vCPUs (AMD EPYC).", "Our DFT code, r²SCAN DFPT permittivity and Born charges with their ground state (8 atoms, 75 k-points): 18 min on 4 vCPUs (AMD EPYC).", "Our DFT code, r²SCAN DFPT Γ-point phonons with their ground state (8 atoms, 75 k-points): 13 min on 16 vCPUs (AMD EPYC).", "pydefect, finite-size charge corrections, 17 runs: 2 to 3 s each on 4 vCPUs (AMD EPYC), summing to 40 s.", "Its runs, timed or not, include those on the perfect crystal, and any on an element, but not those behind its hull of competing phases."]}}